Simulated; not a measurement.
{"formula": "Mg6Pd2Zn", "space_group": "P-3m1", "property": "plasma frequency and Fermi velocity", "method": {"name": "r²SCAN", "program": "The DFT code and BoltzTraP2 26.3.1", "known_error": "In our tests on 28 metals, its plasma frequencies missed the measured ones by 13% in the median and were mostly too high, most of all in the magnets Fe and FeSn, at 1.7 and 2.6 times the measured."}, "notes": ["BoltzTraP2 interpolated the bands from 429 irreducible k-points. The sums over the Fermi surface are at 300 K, without spin–orbit coupling. The plasma frequency is Drude's, unscreened. All electrons are taken to have one mean free path λ, which isn't calculated. Correlations that make electrons heavier are left out."], "structure": {"cell": {"a": 4.616, "c": 8.667}, "sites": [["Mg", "2c", 0, 0, 0.3049], ["Mg", "2d", "1/3", "2/3", 0.095], ["Mg", "2d", "1/3", "2/3", 0.4386], ["Pd", "2d", "1/3", "2/3", 0.7565], ["Zn", "1a", 0, 0, 0]], "relaxed_in": "r²SCAN", "starting_structure": "a calculated one from the Alexandria database"}, "values": {"plasma_frequency_eV": 6.3, "rms_fermi_velocity_1e5_m_per_s": 10.0, "resistivity_times_mean_free_path_1e-16_ohm_m2": 12.9, "lowest_plasma_frequency_eV": 5.24, "highest_plasma_frequency_eV": 6.76, "resistivity_times_mean_free_path_along_best_axis_1e-16_ohm_m2": 11.4, "resistivity_times_mean_free_path_along_worst_axis_1e-16_ohm_m2": 17.4}, "ground_state": {"method": "r²SCAN", "program": "dft", "energy_above_hull_meV_per_atom": 52, "magnetic_order": "none"}, "notes_on_the_results": {"notes": ["The plasma frequency is 6.76 eV in the ab plane and 5.24 along c, with a root mean square of 6.30. On their own k-mesh, these sums have 0.27 states per eV and atom at the Fermi level.", "The resistivity times λ is 11.4 × 10⁻¹⁶ Ω m² in the ab plane and 17.4 along c, with a harmonic mean of 12.9."]}, "run_times": {"this_property": ["r²SCAN single point with band energies (9 atoms, 375 k-points, bands at 69 k-points): 16 s on 4 vCPUs (AMD EPYC).", "r²SCAN single point with band energies, 4 runs (9 atoms, 375 k-points): from 7 s to 14 s (both of those: bands at 320 k-points) on 16 vCPUs (AMD EPYC), summing to 42 s.", "BoltzTraP2, band interpolation and Boltzmann transport, 3 runs (9 atoms, 7 bands): from 15 s (69 irreducible k-points) to 15 s (429 irreducible k-points) on 4 vCPUs (AMD EPYC), summing to 45 s.", "Together these used 15 vCPU-minutes."]}}